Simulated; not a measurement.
{"formula": "K2SrNpTe4", "space_group": "P2/m", "property": "magnetic ground state among collinear orders", "method": {"name": "r²SCAN+rVV10", "program": "dft", "known_error": "On compounds of Ce, Yb and the actinides in our tests, it told rightly whether a magnet has a net moment or is an antiferromagnet in 29 of 41, and gave moments to 30 of 43 that have no magnetic order."}, "notes": ["The moments are spins alone, and a site's is that within a sphere whose radius is about 0.4 of its atom's shortest bond.", "A label such as Te1 counts that element's sites, in the structure's order.", "The values with spin–orbit coupling rest on a further run, with no atom moved and the spins started along c. All the others leave it out. A small change in an actinide's spin doesn't show that the coupling matters little.", "A partly filled 5f shell has several states in r²SCAN, and a calculation can end in one that is up to 0.1 eV per atom above the lowest, with another gap and another ranking of the magnetic orders.", "The moments on neptunium are the spins alone, without the orbital moment, which opposes the spin and is usually as large or larger. The real moments on neptunium, and their order, may be quite different, or they may vanish."], "caution": "Some of these results are doubtful; see the notes after them.", "structure": {"cell": {"a": 8.133, "b": 4.605, "c": 8.406, "beta": 107.77}, "sites": [["K", "1a", 0, 0, 0], ["K", "1e", 0.5, 0.5, 0], ["Sr", "1f", 0, 0.5, 0.5], ["Np", "1g", 0.5, 0, 0.5], ["Te", "2m", 0.2617, 0, 0.7174], ["Te", "2n", 0.2785, 0.5, 0.288]], "relaxed_in": "r²SCAN+rVV10", "starting_structure": "a calculated one from the Alexandria database"}, "values": {"magnetic_order": "antiferromagnetic", "kind_of_order_is_decided_in_this_method": true, "net_moment_μB_per_formula_unit": 0.0, "site_moments_μB": {"Np": [3.3, -3.3], "Te1": [0.08, -0.08], "Te2": [0.08, -0.08]}, "with_spin_orbit": {"sizes_of_spin_moments_μB": {"Np": 3.12}}, "without_it_on_the_same_k_points": {"sizes_of_spin_moments_μB": {"Np": 3.3}}, "list_of_orders": [{"order": "the ground state's order (spins opposed in none of the Np–Np pairs at 4.60 Å, none at 8.13 Å and all at 8.41 Å)", "energy_meV_per_magnetic_atom": -1.8}, {"order": "spins opposed in none of the Np–Np pairs at 4.60 Å, all at 8.13 Å and all at 8.41 Å", "energy_meV_per_magnetic_atom": -0.6}, {"order": "parallel spins", "energy_meV_per_magnetic_atom": 0}, {"order": "spins opposed in none of the Np–Np pairs at 4.60 Å, all at 8.13 Å and none at 8.41 Å", "energy_meV_per_magnetic_atom": 1.3}, {"order": "spins opposed in all of the Np–Np pairs at 4.60 Å, all at 8.13 Å and none at 8.41 Å", "energy_meV_per_magnetic_atom": 3.6}]}, "ground_state": {"method": "r²SCAN+rVV10", "program": "dft", "energy_above_hull_meV_per_atom": 43}, "notes_on_the_results": {"notes": ["By their coarse meshes of k-points, the list's energies can be several meV off.", "Spins are parallel out to 8.13 Å, and opposed in all of the Np–Np pairs at 8.41 Å and in none at 9.21 Å. The spins form alternating (001) layers, 8.0 Å apart.", "This is the lowest state found from nine collinear starts. The list's distances and energies, per Np, are from rougher runs with fewer k-points, on the structure relaxed from parallel spins. With the full k-points, and relaxed only where that promised a gain, this state lies 1.8 meV per Np below parallel spins. Relaxing this order promised next to no gain, so its structure is the one to which the parallel start relaxed. The list leaves out further states, from +4.1 up.", "In r²SCAN+rVV10, a gap as narrow as this crystal's is often half the real one, or less."]}}